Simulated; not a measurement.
{"formula": "AgInBr4", "space_group": "P-42c", "property": "spin–orbit splittings at the band edges", "method": {"name": "r²SCAN with spin–orbit coupling", "program": "dft", "known_error": "In our tests on 11 semiconductors with no atom heavier than tellurium, r²SCAN's split-off energies were typically 5% under the measured ones (in Carrier and Wei, arXiv:cond-mat/0403409), while its gaps are usually too narrow, and its spin splittings have had only one test against measurement (Sakano et al., arXiv:1205.3005)."}, "notes": ["The bands, and so the gap, were made self-consistent with spin–orbit coupling, with no atom moved.", "The remaining notes are on the crystal's structure and ground state.", "r²SCAN+rVV10 puts Cu's and Ag's filled d levels too high, so such a compound's gap is typically 1 to 2 eV too narrow, and can close."], "caution": "Some of these results are doubtful; see the notes after them.", "values": {"r²SCAN_gap_without_the_coupling_eV": 2.51, "r²SCAN_gap_with_the_coupling_eV": 2.42, "valence_top_at": "Γ", "conduction_bottom_at": "Γ", "valence_spin_splitting_meV": 0, "valence_spin_splitting_coefficient_α_eV_Å": 0.06, "conduction_spin_splitting_meV": 0, "conduction_spin_splitting_coefficient_α_eV_Å": "under 0.05"}, "structure": {"cell": {"a": 5.808, "c": 11.74}, "sites": [["Ag", "2e", 0, 0, 0], ["In", "2b", 0.5, 0, 0.25], ["Br", "8n", 0.2717, 0.263, 0.6289]], "relaxed_in": "r²SCAN+rVV10", "starting_structure": "a calculated one, made by putting other elements into a structure from the Materials Project or the Crystallography Open Database and relaxing it with the learned potential PET-OMat"}, "ground_state": {"method": "r²SCAN+rVV10", "program": "dft", "energy_above_hull_meV_per_atom": 61, "magnetic_order": "none"}, "notes_on_the_results": {"notes": ["Without the coupling, the valence edge at Γ has three levels within 6.2 meV. With it, the second pair of levels there lies 11 meV lower than the first, and the third 189 meV lower. The closest fit to one threefold level has a split-off energy of 183 meV. That doesn't count as a value, since without the coupling another level lies only 268 meV beyond them, and may be among those pairs.", "Without the coupling, the conduction edge isn't a threefold level that lies clear of the other bands, so it gets no split-off energy.", "Spins at the valence edge: the band's two branches lie within 1 meV of each other. Near Γ they part by 2αk, with a linear coefficient α of 0.06 eV Å across [0 0 1] and next to nothing along it. The spins turn the opposite way to k as k goes round the point, in Dresselhaus's pattern. Their component along any one axis makes up at most 50% of their squared length, with each direction of k weighted by its splitting squared. Rashba's pattern makes up 0% of the spins' squared length, with the same weights.", "Spins at the conduction edge: the band's two branches lie within 1 meV of each other. Near Γ they have no splitting that is linear in k, or one with a coefficient under 0.05 eV Å. The fit gives about 0.007, which is too small to be resolved here."]}, "run_times": {"this_property": ["r²SCAN single point, 2 runs (12 atoms): 12 s (32 k-points) and 18 s (100 k-points) on 4 vCPUs (Intel Xeon).", "r²SCAN single point with band energies, 2 runs (12 atoms, 32 k-points): 13 s (bands at 4 k-points) and 18 s (bands at 24 k-points) on 4 vCPUs (Intel Xeon).", "r²SCAN+SOC single point with band energies (12 atoms, 32 k-points, with a search for the band edges over many further k-points): 47 s on 16 vCPUs (AMD EPYC).", "Together these used 17 vCPU-minutes."]}}